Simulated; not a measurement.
{"material": "SrSi on β-Ga₂O₃(001)", "family": "contacts to zinc oxide and gallium oxide", "design": {"semiconductor": "beta-Ga2O3", "face": "(001)", "contact": "SrSi"}, "name": "SrSi on β-Ga₂O₃(001)", "semiconductor": "beta-Ga2O3", "semiconductor_face": "(001)", "contact": "SrSi", "contact_structure": "relaxed from COD 1538529", "contact_space_group": "Cmcm", "spin": "none, so any magnetic order is left out", "terminating_element": null, "segregated_element": null, "method": "Periodic cells of alternating semiconductor and contact, each with two interfaces and its own orientation of the contact, which takes the strain. The learned potential PET-MAD chose each cell's endings and arrangement. The DFT code then relaxed all but the semiconductor's middle in r²SCAN (PAW, 480 eV). A barrier joins r²SCAN's Fermi level to the bulk's HSE06 band edges through the electrostatic potential in that middle. It and the interface energy are means of the cell's two interfaces. The interface energy is against the bulk semiconductor and the strained contact, whose strain energy is the learned potential's, at the chemical potentials given, which are in the middle of any range that is left free, and against the pure element for any added atoms. That with no reservoir has each cell at the potentials that favour it least, of those that the two crystals allow. A relaxation has settled once its forces are under 0.12 eV/Å and the next step promises under 0.03 eV, or once they are under 0.35 eV/Å and two steps have gained under 0.03 eV.", "check_against_measurements": {"summary": "This method failed its comparison with measurements on such contacts. Against published electron barriers of 28 contacts on ZnO and β-Ga₂O₃, it was 0.57 eV off (root mean square), and 0.28 eV too low on average. The difference between two contacts was 0.75 eV off, which is worse than the 0.25 eV of predicting none, as it makes barriers vary with the metal far more than measured ones do. Compounds and interface energies are unchecked. That comparison came before the search was made to favour stoichiometric faces, and a rerun of most of its cases was still worse than predicting none. The calculated gaps of ZnO and β-Ga₂O₃ are only 2.50 and 4.19 eV, against a measured 3.35 (as quoted in Allen's thesis, University of Canterbury, 2008) and 4.88 (as quoted by Mock et al., Physical Review B 96, 245205, 2017), so hole barriers are probably too low. So these values are this method's, and aren't known to be a real contact's.", "properties": {}}, "notes": ["every interface is clean and at 0 K; the search lets the outer 3 to 4 Å of each crystal mix, which for a reactive metal can take up most or all of the contact, as that may be only 11 Å thick", "the search is short and can miss the lowest arrangement, and the barriers have no image lowering or band bending", "the k-mesh is shifted to leave out the zone's centre, so states at a band's very edge aren't sampled; a negative barrier means that the Fermi level lies in the band, and its size is rough", "in choosing the cells, any more or less O than a stoichiometric face has was priced at whichever end of the semiconductor's range of chemical potentials favours it least"], "caution": "Some of these results are doubtful; see the notes after them.", "electron_barrier_eV": -0.12, "hole_barrier_eV": 4.3, "hse06_band_gap_eV": 4.19, "interface_energy_J_per_m2": -4.8, "interface_energy_with_no_reservoir_J_per_m2": -1.69, "values_are": "means over the cells", "cells_without_a_result": 0, "barrier_standard_error_eV": 0.27, "barrier_standard_error_is": "from the 0.27 eV by which such a contact's cells usually scatter", "chemical_potentials_against_the_elements_eV": {"Ga": -2.61, "O": -1.74, "Sr": -0.55, "Si": -0.55}, "cells": [{"contact_face": "(111)", "contact_strains_percent": [3.7, -2.9], "area_angstrom2": 37.2, "formula": "Ga32O56Si8Sr9", "electron_barrier_eV": -0.12, "hole_barrier_eV": 4.3, "interface_energy_J_per_m2": -4.8, "rough_electron_barriers_at_the_semiconductors_upper_and_lower_faces_from_the_field_in_its_middle_eV": [-0.04, -0.19], "k_mesh": [4, 4, 1], "largest_force_eV_per_angstrom": 0.078, "relaxation_settled": true, "thickest_mixed_layer_angstrom": 2.3, "contact_atoms": 17, "contact_atoms_over_3.6_angstrom_from_the_semiconductors": 3, "structure_from_the_learned_potential": {"lattice_angstrom": [[6.077, 0.0, 0.0], [1.519, 6.128, 0.0], [-0.404, 2.659, 36.877]], "species": ["Si", "Sr", "Si", "O", "Sr", "O", "Sr", "Si", "O", "O", "O", "O", "Ga", "O", "O", "Ga", "Ga", "Ga", "O", "O", "O", "O", "Ga", "Ga", "O", "O", "Ga", "Ga", "O", "O", "O", "O", "Ga", "Ga", "O", "O", "Ga", "Ga", "O", "O", "O", "O", "Ga", "Ga", "O", "O", "Ga", "Ga", "O", "O", "O", "O", "Ga", "Ga", "O", "O", "Ga", "Ga", "O", "O", "O", "O", "Ga", "Ga", "O", "O", "Ga", "Ga", "O", "O", "O", "O", "Ga", "Ga", "O", "O", "Ga", "Ga", "O", "O", "O", "O", "Ga", "Ga", "O", "O", "Ga", "Ga", "O", "O", "O", "O", "Sr", "Sr", "Si", "O", "O", "Si", "Sr", "Sr", "Si", "Si", "Sr", "Sr", "Si"], "cartesian_positions_angstrom": [[2.738, 3.126, -15.822], [2.716, 6.362, -15.477], [4.602, 1.694, -15.481], [5.38, 1.737, -13.951], [5.952, 4.078, -13.694], [3.63, 5.728, -13.35], [3.428, 1.563, -12.482], [3.176, 4.996, -12.0], [1.802, 4.063, -11.952], [4.386, 3.898, -11.733], [1.554, -0.024, -10.79], [4.493, 0.16, -10.741], [1.51, 3.39, -10.169], [6.122, 2.31, -10.128], [2.998, 2.299, -10.02], [4.58, 3.27, -9.97], [6.01, 0.4, -9.622], [3.082, 0.391, -9.467], [1.508, 4.686, -8.886], [4.561, 4.652, -8.799], [1.515, 0.604, -8.214], [4.567, 0.628, -8.126], [3.032, 4.85, -7.402], [6.082, 4.851, -7.38], [6.078, 2.917, -7.239], [3.035, 2.918, -7.226], [1.517, 1.923, -6.838], [4.558, 1.958, -6.788], [4.553, 5.207, -6.278], [1.524, 5.202, -6.285], [1.517, 1.489, -5.074], [4.558, 1.48, -5.051], [4.557, 4.751, -4.484], [1.519, 4.751, -4.484], [3.038, 3.757, -4.196], [6.076, 3.757, -4.196], [3.038, 1.848, -3.866], [6.076, 1.848, -3.866], [4.557, 6.085, -3.178], [1.519, 6.085, -3.178], [1.519, 2.013, -2.462], [4.557, 2.013, -2.462], [1.519, 0.123, -1.775], [4.557, 0.123, -1.775], [3.038, 4.341, -1.445], [6.076, 4.341, -1.445], [1.519, 3.348, -1.156], [4.557, 3.348, -1.156], [3.038, 0.476, -0.616], [6.076, 0.476, -0.616], [1.519, 2.88, 0.616], [4.557, 2.88, 0.616], [3.038, 0.008, 1.156], [6.076, 0.008, 1.156], [3.038, 5.143, 1.445], [6.076, 5.143, 1.445], [3.038, 3.233, 1.775], [6.076, 3.233, 1.775], [3.038, 1.343, 2.462], [6.076, 1.343, 2.462], [1.519, 3.399, 3.178], [4.557, 3.399, 3.178], [1.519, 1.509, 3.866], [4.557, 1.509, 3.866], [3.038, 5.727, 4.196], [6.076, 5.727, 4.196], [1.519, 4.734, 4.484], [4.557, 4.734, 4.484], [3.036, 1.877, 5.045], [6.079, 1.874, 5.051], [1.526, 4.286, 6.279], [4.553, 4.285, 6.284], [3.037, 1.409, 6.795], [6.078, 1.399, 6.803], [4.554, 0.416, 7.144], [1.521, 0.431, 7.216], [6.077, 4.635, 7.389], [3.04, 4.631, 7.409], [3.043, 2.735, 8.129], [6.086, 2.75, 8.122], [1.526, 4.789, 8.843], [4.55, 4.815, 8.899], [4.557, 2.907, 9.506], [1.48, 2.943, 9.507], [4.656, 1.004, 9.833], [1.525, 0.973, 10.067], [3.127, 0.086, 10.097], [1.537, 6.045, 10.158], [2.963, 3.134, 10.727], [6.039, 3.227, 10.764], [1.521, 5.742, 12.024], [4.887, 6.068, 12.035], [1.335, 1.901, 12.416], [4.333, 3.769, 12.45], [6.295, 6.179, 12.96], [5.028, 1.625, 13.318], [1.997, 2.121, 14.824], [5.994, 5.028, 15.08], [4.416, 2.184, 15.55], [2.959, 6.157, 15.955], [1.516, 3.329, 15.973], [6.35, 2.432, 17.979], [6.19, 5.761, 18.766], [3.265, 3.425, 18.797], [1.651, 0.686, 19.021]]}, "structure_relaxed_in_r2scan": {"lattice_angstrom": [[6.077, 0.0, 0.0], [1.519, 6.128, 0.0], [-0.407, 2.683, 36.901]], "species": ["Si", "Sr", "Si", "O", "Sr", "O", "Sr", "Si", "O", "O", "O", "O", "Ga", "O", "O", "Ga", "Ga", "Ga", "O", "O", "O", "O", "Ga", "Ga", "O", "O", "Ga", "Ga", "O", "O", "O", "O", "Ga", "Ga", "O", "O", "Ga", "Ga", "O", "O", "O", "O", "Ga", "Ga", "O", "O", "Ga", "Ga", "O", "O", "O", "O", "Ga", "Ga", "O", "O", "Ga", "Ga", "O", "O", "O", "O", "Ga", "Ga", "O", "O", "Ga", "Ga", "O", "O", "O", "O", "Ga", "Ga", "O", "O", "Ga", "Ga", "O", "O", "O", "O", "Ga", "Ga", "O", "O", "Ga", "Ga", "O", "O", "O", "O", "Sr", "Sr", "Si", "O", "O", "Si", "Sr", "Sr", "Si", "Si", "Sr", "Sr", "Si"], "cartesian_positions_angstrom": [[2.845, 3.117, -15.808], [2.756, 6.338, -15.494], [4.6, 1.547, -15.457], [5.444, 1.73, -13.962], [5.886, 4.083, -13.92], [3.587, 5.807, -13.31], [3.479, 1.574, -12.564], [3.155, 5.016, -12.004], [1.78, 4.093, -11.94], [4.384, 3.929, -11.752], [1.547, -0.042, -10.738], [4.493, 0.177, -10.71], [1.502, 3.403, -10.198], [6.115, 2.324, -10.073], [2.991, 2.315, -10.002], [4.571, 3.293, -10.014], [6.014, 0.404, -9.634], [3.075, 0.405, -9.484], [1.5, 4.68, -8.856], [4.56, 4.649, -8.782], [1.515, 0.606, -8.187], [4.557, 0.621, -8.1], [3.028, 4.856, -7.421], [6.079, 4.858, -7.398], [6.077, 2.927, -7.167], [3.032, 2.929, -7.162], [1.516, 1.925, -6.838], [4.555, 1.954, -6.791], [4.548, 5.206, -6.262], [1.523, 5.205, -6.27], [1.518, 1.501, -5.048], [4.558, 1.497, -5.026], [4.557, 4.751, -4.484], [1.519, 4.751, -4.484], [3.038, 3.757, -4.196], [6.076, 3.757, -4.196], [3.038, 1.848, -3.866], [6.076, 1.848, -3.866], [4.557, 6.085, -3.178], [1.519, 6.085, -3.178], [1.519, 2.013, -2.462], [4.557, 2.013, -2.462], [1.519, 0.123, -1.775], [4.557, 0.123, -1.775], [3.038, 4.341, -1.445], [6.076, 4.341, -1.445], [1.519, 3.348, -1.156], [4.557, 3.348, -1.156], [3.038, 0.476, -0.616], [6.076, 0.476, -0.616], [1.519, 2.88, 0.616], [4.557, 2.88, 0.616], [3.038, 0.008, 1.156], [6.076, 0.008, 1.156], [3.038, 5.143, 1.445], [6.076, 5.143, 1.445], [3.038, 3.233, 1.775], [6.076, 3.233, 1.775], [3.038, 1.343, 2.462], [6.076, 1.343, 2.462], [1.519, 3.399, 3.178], [4.557, 3.399, 3.178], [1.519, 1.509, 3.866], [4.557, 1.509, 3.866], [3.038, 5.727, 4.196], [6.076, 5.727, 4.196], [1.519, 4.734, 4.484], [4.557, 4.734, 4.484], [3.035, 1.862, 5.027], [6.078, 1.861, 5.032], [1.525, 4.288, 6.264], [4.555, 4.287, 6.27], [3.037, 1.412, 6.802], [6.076, 1.405, 6.81], [4.554, 0.408, 7.084], [1.52, 0.423, 7.159], [6.075, 4.631, 7.408], [3.04, 4.624, 7.424], [3.041, 2.744, 8.105], [6.088, 2.754, 8.105], [1.516, 4.799, 8.823], [4.547, 4.82, 8.873], [4.541, 2.914, 9.544], [1.462, 2.949, 9.533], [4.634, 1.003, 9.78], [1.525, 0.982, 10.033], [3.118, 0.076, 10.12], [1.527, 6.073, 10.143], [2.96, 3.146, 10.702], [6.022, 3.225, 10.745], [1.54, 5.739, 11.979], [4.895, 6.002, 11.994], [1.256, 1.904, 12.47], [4.201, 3.782, 12.561], [6.304, 6.12, 12.956], [4.977, 1.592, 13.259], [2.02, 2.073, 14.787], [6.007, 4.931, 15.008], [4.423, 2.117, 15.568], [2.967, 6.105, 15.973], [1.543, 3.288, 15.94], [6.402, 2.441, 17.91], [6.253, 5.788, 18.846], [3.32, 3.47, 18.774], [1.738, 0.708, 18.987]]}}], "notes_on_the_results": {"notes": ["in cell 1 one or more of the contact's atoms have at least four O neighbours, as in their oxide, which the mixed layer's thickness can miss; the barrier is that of this reacted interface", "in cell 1 the two interfaces together hold much more O than the semiconductor's formula gives, as the search could add and remove atoms; a real contact with less O to draw on could have another barrier", "at electron barriers under 0.31 eV the Fermi level is inside r²SCAN's own conduction band, whose electrons may hold the barrier up", "in its cell the two crystals have mixed, so the interface isn't abrupt: the barrier there is that of the mixed layer found, and not of the contact's own crystal and face, and the interface energy includes the heat of that reaction, as far as this thin cell and short search let it go", "the search could add or remove atoms at the chemical potentials given, as if from a reservoir, and the interface energy includes what that gained; had the two crystals been their only source, with pure elements left over, the same cells would give −1.69 J/m², or less if those elements reacted in turn", "the valence edge is the highest level on the k-mesh, without spin–orbit coupling, so the gap and the hole barrier may be a little over this method's converged values"]}, "run_times": ["structure search with the learned potential PET-MAD, 7 runs (105 to 210 atoms): 488 to 945 s each on 16 vCPUs (AMD EPYC, Intel Xeon).", "r²SCAN relaxation (105 atoms): 158 s on 16 vCPUs (Intel Xeon).", "r²SCAN single point (105 atoms): 130 s on 16 vCPUs (AMD EPYC)."]}